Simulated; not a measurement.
{"formula": "ScZn2", "space_group": "P6_3/mmc", "property": "Raman spectrum", "method": {"name": "harmonic modes at Γ, from force constants by perturbation theory in r²SCAN", "program": "The DFT code, with our own scripts for the modes and their symmetries", "known_error": "In our tests on 8 metals, half of 23 measured Raman lines were met within 2.1%, but three were 13 to 15% off."}, "notes": ["The lines' areas aren't calculated.", "The k-points can move a metal's low modes far: in our tests a denser mesh raised one by half in one metal, and made a large imaginary one real in another.", "The remaining notes are on the crystal's structure and ground state.", "A real form can lie above another if it is made at high pressure or temperature. DFT can also misrank two forms, as r²SCAN puts rutile above anatase, and hcp Co above bcc."], "caution": "Some of these results are doubtful; see the notes after them.", "values": {"lines_allowed_by_symmetry": 7, "strongest_line_cm-1": null, "strongest_line_percent_of_area": null, "strongest_line_efficiency_1e-9_per_cm_per_sr": null, "total_efficiency_1e-9_per_cm_per_sr": null, "lines": [{"frequency_cm-1": 97, "symmetry": "E2g", "kinetic_energy_and_motion": "Zn 96%"}, {"frequency_cm-1": 130, "symmetry": "E1g", "kinetic_energy_and_motion": "Zn 100%"}, {"frequency_cm-1": 163, "symmetry": "E2g", "kinetic_energy_and_motion": "Zn 78%, Sc 22%"}, {"frequency_cm-1": 176, "symmetry": "A1g", "kinetic_energy_and_motion": "Sc 95%"}, {"frequency_cm-1": 186, "symmetry": "E1g", "kinetic_energy_and_motion": "Sc 100%"}, {"frequency_cm-1": 209, "symmetry": "E2g", "kinetic_energy_and_motion": "Sc 74%, Zn 26%"}, {"frequency_cm-1": 243, "symmetry": "A1g", "kinetic_energy_and_motion": "Zn 95%"}], "optical_modes_by_where_symmetry_allows_them": {"Raman": "2A1g + 2E1g + 3E2g", "infrared": "2A2u + 3E1u", "neither Raman nor infrared": "A2g + 2B1g + B1u + 3B2u + 3E2u"}}, "structure": {"cell": {"a": 5.217, "c": 8.409}, "sites": [["Sc", "4f", "1/3", "2/3", 0.0617], ["Zn", "2a", 0, 0, 0], ["Zn", "6h", 0.8291, 0.6582, 0.25]], "relaxed_in": "r²SCAN", "starting_structure": "a calculated one from the Materials Project"}, "ground_state": {"method": "r²SCAN", "program": "dft", "energy_above_hull_meV_per_atom": 18, "magnetic_order": "none"}, "notes_on_the_results": {"notes": ["In r²SCAN the crystal has no gap, so any laser would be in resonance.", "A separate calculation of its harmonic spectrum, by frozen waves, found no imaginary mode at its own wavevectors.", "The remaining notes are on the crystal's structure and ground state.", "The crystal lies 18 meV per atom above another structure of this formula, one built by analogy with a form of LuZn₂, in space group P6/mmm."]}, "run_times": {"this_property": ["r²SCAN DFPT Γ-point phonons with their ground state (12 atoms, 600 k-points): 14 min on 16 vCPUs (AMD EPYC)."]}}